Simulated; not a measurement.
{"formula": "SrHCl3", "space_group": "P2_1/c", "property": "electric field gradients and quadrupole couplings", "method": {"name": "r²SCAN", "program": "dft", "known_error": "In our tests on 74 crystals, 83 quadrupole couplings of various elements lay typically 10% from the measured ones, and within 25% four times in five, though small ones can be far off."}, "notes": ["The gradients are for atoms at rest. Vzz is the tensor's principal value of largest size. A coupling is the size of eQVzz/h, for the isotope's tabulated quadrupole moment Q (Stone, IAEA, INDC(NDS)-0833, 2021). A site's number counts its element's sites in the structure's order.", "Our tests had no ²H.", "The remaining notes are on the crystal's structure and ground state.", "The gap of a halide in r²SCAN is typically 25 to 35% too narrow, by our tests."], "caution": "Some of these results are doubtful; see the notes after them.", "values": {"sites": {"Sr": {"Vzz_1e21_V_per_m2": -2.94, "asymmetry": 0.79, "isotope": "87Sr", "quadrupole_coupling_size_MHz": 21.7, "highest_NQR_line_MHz": 3.43}, "H": {"Vzz_1e21_V_per_m2": 1.44, "asymmetry": 0.01, "isotope": "2H", "quadrupole_coupling_size_MHz": 0.099, "highest_NQR_line_MHz": 0.075}, "Cl1": {"Vzz_1e21_V_per_m2": -3.8, "asymmetry": 0.58, "Vzz_axis": "at 83° to its shortest bond (to Sr)", "isotope": "35Cl", "quadrupole_coupling_size_MHz": 7.5, "highest_NQR_line_MHz": 3.96}, "Cl2": {"Vzz_1e21_V_per_m2": 23.5, "asymmetry": 0.12, "Vzz_axis": "towards a neighbouring H", "isotope": "35Cl", "quadrupole_coupling_size_MHz": 46.4, "highest_NQR_line_MHz": 23.3}, "Cl3": {"Vzz_1e21_V_per_m2": -2.65, "asymmetry": 0.93, "Vzz_axis": "at 88° to the line to its nearest atom, an H", "isotope": "35Cl", "quadrupole_coupling_size_MHz": 5.23, "highest_NQR_line_MHz": 2.97}}}, "structure": {"cell": {"a": 7.637, "b": 8.22, "c": 10.644, "beta": 134.23}, "sites": [["Sr", "4e", 0.1171, 0.1365, 0.2429], ["H", "4e", 0.2856, 0.5526, 0.156], ["Cl", "4e", 0.1175, 0.1623, 0.9695], ["Cl", "4e", 0.2863, 0.0036, 0.7759], ["Cl", "4e", 0.3284, 0.6347, 0.0095]], "relaxed_in": "r²SCAN", "starting_structure": "a calculated one from the Alexandria database"}, "ground_state": {"method": "r²SCAN", "program": "dft", "energy_above_hull_meV_per_atom": 23, "magnetic_order": "none"}, "notes_on_the_results": {"notes": ["By Löwdin's projections, Cl1's p orbital along the axis of Vzz holds 1.89 electrons, and the two across it 1.83 each on average; Cl2's p orbital along the axis of Vzz holds 1.45 electrons, and the two across it 1.92 each on average; Cl3's p orbital along the axis of Vzz holds 1.87 electrons, and the two across it 1.81 each on average. These counts move charge from anions to cations, so they compare only between sites with like neighbours, and to about 0.03 electron. In our tests such counts followed large changes of a gradient, but not always those of about 10%.", "Where the asymmetry is near 1, Vzz's sign and axis say little."]}, "run_times": {"this_property": ["r²SCAN single point with electric field gradients (20 atoms, 90 k-points): 11 s on 16 vCPUs (Intel Xeon).", "r²SCAN single point (20 atoms, 90 k-points): 6 s on 16 vCPUs (AMD EPYC).", "Together these used 4.5 vCPU-minutes."]}}